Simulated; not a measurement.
{"formula": "PrICl2", "space_group": "P2_1/m", "property": "refractive index and optical absorption", "method": {"name": "r²SCAN+rVV10 by independent particles, moved to HSE06's gap, without excitons, local fields, phonons or spin–orbit coupling", "program": "our DFT code", "known_error": "We have no test with 4f electrons held in the core, and in our tests on 54 other crystals with direct gaps over 1.2 eV, it missed the refractive index measured below the gap by 3% on average."}, "notes": ["If p, d or f levels of I form a band edge, spin–orbit coupling mixes them, which can brighten a weak or forbidden transition, though not one that parity forbids, and can shrink the spread between polarisations. The 4f electrons of Pr are held in the core, so every transition from or to them is missing, and the real crystal can absorb light below these onsets.", "The onsets share the error of HSE06's gap. In our tests on six semiconductors with 4f electrons in the core, HSE06's gap was narrower than the measured one, mostly an edge of absorption, by 0.35 eV on average and by up to 0.6.", "The remaining notes are on the crystal's structure and ground state.", "Pr is calculated as trivalent, with its 4f electrons held in the core, so their moment and levels are left out. Its PAW file is pslibrary's, regenerated with an added f projector that was set by agreement with VASP.", "The gap in r²SCAN+rVV10 is usually too narrow, but the 4f levels that are left out, above all Pr's and Tb's, can really lie inside a wide gap, and make the real one narrower still.", "With spin–orbit coupling a gap in r²SCAN+rVV10 is usually too narrow, so it needn't be nearer the real one than the gap without.", "The ground state's values with spin–orbit coupling are our DFT code's without it, plus the changes that VASP finds in r²SCAN, since our DFT code can't add it with our PAW files that hold 4f electrons in the core."], "caution": "Some of these results are doubtful; see the notes after them.", "structure": {"cell": {"a": 7.228, "b": 4.421, "c": 7.896, "beta": 113.84}, "sites": [["Pr", "2e", 0.1752, 0.25, 0.34], ["I", "2e", 0.7511, 0.25, 0.9347], ["Cl", "2e", 0.0941, 0.25, 0.6754], ["Cl", "2e", 0.6068, 0.25, 0.4172]], "relaxed_in": "r²SCAN+rVV10", "starting_structure": "a calculated one from the Open Quantum Materials Database"}, "values": {"refractive_index_at_long_wavelengths": 2.11, "electronic_permittivity": 4.45, "refractive_index_at_589_nm": 2.18, "refractive_index_at_589_nm_by_polarisation": {"at 3° from a": 2.12, "along b": 2.2, "nearly perpendicular to the ab plane": 2.22}, "birefringence_at_long_wavelengths": 0.078, "birefringence_at_589_nm": 0.096, "abbe_number": 22, "onset_of_direct_absorption_at_1_per_μm_eV": 4.2, "onset_above_band_gap_eV": 0.27, "onset_of_direct_absorption_at_10_per_μm_eV": 4.67, "direct_absorption_at_589_nm_per_μm": 0, "efficiency_of_an_ideal_solar_cell_0.5_μm_thick_by_direct_absorption_percent": 0.0}, "ground_state": {"method": "r²SCAN+rVV10", "program": "our DFT code", "energy_above_hull_meV_per_atom": 0, "magnetic_order_without_4f_moments": "none"}, "notes_on_the_results": {"notes": ["Every transition is moved up by 0.57 eV, which makes the least direct gap 3.94 eV, as in HSE06. That is also its band gap.", "The transition across r²SCAN+rVV10's least direct gap, at Γ, is forbidden or nearly so: its Kane energy 2|p|²/m is under 0.01 eV. The first transition at that point whose mean Kane energy is 1 eV or more lies 1.25 eV higher.", "Some polarisation reaches 1 per μm at 4.15 eV, and at 4.35 eV all of them do, a spread of 0.20 eV. The first polarisation lies nearly perpendicular to the ab plane and the last along a, 87° apart.", "Up to 11 eV, the mean ε₂, smoothed by 0.1 eV, has peaks of 7.3 at 6.5 eV and 5.0 at 8.3 eV.", "Spin–orbit coupling, which is left out, narrows the least direct gap by an estimated 0.23 eV, and may move the onsets by as much.", "The remaining notes are on the crystal's structure and ground state.", "The ground state's band edges weren't searched for again with spin–orbit coupling, so its gap with that may be too wide."]}, "run_times": {"this_property": ["Our DFT code, HSE06 single point with band energies (8 atoms, 30 k-points, bands at 5 k-points): 87 s on 16 vCPUs (Intel Xeon).", "Our DFT code, r²SCAN+rVV10 single point with independent-particle optics (8 atoms, 80 k-points, 94 bands, k·p interpolation between the k-points): 33 s on 4 vCPUs (Intel Xeon).", "Our DFT code, r²SCAN+rVV10 single point with independent-particle optics (8 atoms, 80 k-points, 1 k-point for the optics, 28 empty bands): 47 s on 4 vCPUs (Intel Xeon).", "Together these used 29 vCPU-minutes."]}}